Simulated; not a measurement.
{"formula": "CuSn2", "space_group": "Pnma", "property": "relaxed structure and formation energy", "method": {"name": "r²SCAN", "program": "dft", "known_error": "On alloys and other crystals with few anions or none in our tests, it missed measured formation enthalpies by 0.05 eV per atom and volumes by 1.5% on average. Its competing phases and elements may have used any of our builds. Put on one zero, their energies agreed within 0.13 meV per atom in nine of ten, but about one magnetic run in fifty ended in another state."}, "notes": ["A learned potential took the relaxation's first steps, and DFT finished it. No distortion of lower symmetry was looked for, except any that an order of spins or orbitals brings, so the crystal may be unstable against one.", "The values with spin–orbit coupling rest on a further run, with no atom moved. All the others leave it out.", "The hull is built from a list of measured and predicted phases of these elements, in the same method. Most of those were relaxed by a learned potential and then loosely by DFT, which in a few left the potential's cell as it was.", "In our tests the cohesive energies of 22 transition metals missed by 0.4 eV per atom on average, and a compound carries its elements' errors in proportion.", "The states at the Fermi level are averaged over about 0.1 eV.", "A label such as Sn1 counts that element's sites, in the structure's order.", "The formation energy is relative to fcc Cu and grey Sn.", "r²SCAN puts grey tin, the reference for Sn, about 0.1 eV per atom too far below white tin, the metal (against the real difference in Mehl et al., arXiv:2010.07168). So a metal's formation energy can be about 0.1 eV too high for each Sn atom, as our fit to measured intermetallics also finds, with a wide scatter. That changes its energy above the hull only where elemental Sn is a competing phase."], "caution": "Some of these results are doubtful; see the notes after them.", "structure": {"cell": {"a": 5.364, "b": 4.116, "c": 11.614}, "sites": [["Cu", "4c", 0.1285, 0.25, 0.0293], ["Sn", "4c", 0.1223, 0.25, 0.4084], ["Sn", "4c", 0.3913, 0.25, 0.6855]], "relaxed_in": "r²SCAN", "before_relaxation": {"source": "a calculated one from the Open Quantum Materials Database", "space_group": "Pnma", "cell": {"a": 5.399, "b": 4.11, "c": 11.846}, "sites": [["Cu", "4c", 0.1344, 0.25, 0.025], ["Sn", "4c", 0.1241, 0.25, 0.4032], ["Sn", "4c", 0.3711, 0.25, 0.6817]]}}, "values": {"formation_energy_eV_per_atom": 0.118, "energy_above_hull_meV_per_atom": 118, "cohesive_energy_eV_per_atom": 3.35, "band_gap_eV": 0.0, "states_at_fermi_level_per_eV_per_atom": 0.37, "unenhanced_sommerfeld_coefficient_mJ_per_K2_per_mol_of_atoms": 0.87, "density_g_per_cm3": 7.8, "volume_Å3_per_atom": 21.37, "magnetic_order": "none", "formation_energy_with_spin_orbit_eV_per_atom": 0.123, "band_gap_with_spin_orbit_eV": 0.0, "states_at_fermi_level_with_spin_orbit_per_eV_per_atom": 0.37, "dimensions_of_bonding": 3, "is_polar": false, "nearest_neighbours_Å": {"Cu–Cu": 2.57, "Cu–Sn": 2.75}, "neighbours": {"Cu": "2 Cu at 2.57 Å and 7 Sn at 2.75 to 2.83 Å", "Sn1": "4 Cu (1 at 2.75, 1 at 2.81 and 2 at 2.83 Å) and 9 Sn at 3.24 to 3.61 Å", "Sn2": "3 Cu (2 at 2.75 and 1 at 2.80 Å) and 9 Sn at 3.07 to 3.61 Å"}, "lowest_mixture_of_other_formulas": [{"formula": "Sn", "share_of_atoms": 0.667}, {"formula": "Cu", "share_of_atoms": 0.333}], "energy_above_that_mixture_meV_per_atom": 118}, "notes_on_the_results": {"notes": ["Another structure of this formula, one from Alexandria in space group R-3m, lies 25 meV per atom below the crystal. That structure has a formation energy of 0.093 eV per atom and 22.1 Å³ per atom, and is listed with 3 atoms in its primitive cell. On its own mesh of k-points, that structure's gap is zero in r²SCAN.", "No lower state came from starting with parallel spins."]}, "run_times": {"relaxation_and_ground_state": ["The learned potential PET-MAD, first guess at the structure, which DFT may not use (12 atoms): 10 s on 4 vCPUs (AMD EPYC).", "r²SCAN single point, 4 runs (12 atoms): from 15 s (40 k-points, spin-polarised) to 38 s (140 k-points, spin-polarised, light settings) on 4 vCPUs (Intel Xeon), summing to 1.7 min.", "r²SCAN single point (12 atoms, 378 k-points): 13 s on 16 vCPUs (Intel Xeon).", "r²SCAN relaxation (12 atoms, 180 k-points, 6 steps): 17 s on 16 vCPUs (Intel Xeon).", "r²SCAN single point with band energies (12 atoms, 180 k-points, bands at 177 k-points): 22 s on 16 vCPUs (Intel Xeon).", "r²SCAN single point with density of states (12 atoms, 72 k-points, 576-point k-mesh for the density of states): 15 s on 16 vCPUs (Intel Xeon).", "r²SCAN+SOC single point with density of states (12 atoms, 72 k-points, 576-point k-mesh for the density of states): 43 s on 16 vCPUs (Intel Xeon).", "Together these used 37 vCPU-minutes."]}}